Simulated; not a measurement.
{"formula": "C12H12BIN2O3", "space_group": "P-1", "property": "effective masses", "method": {"name": "r²SCAN+rVV10 without spin–orbit coupling or phonons, as the bare bands' conductivity masses, averaged over each edge's carriers at 300 K", "program": "The DFT code and BoltzTraP2 26.3.1"}, "notes": ["A carrier's mass is the harmonic mean over directions.", "The distance to the next band is the least at one k-point, among the states within 0.1 eV of the edge.", "A density-of-states mass gives the effective density of states at 300 K, and can lie under the conductivity mass where a band isn't parabolic.", "Spin–orbit coupling on its heavy atoms can change the masses markedly.", "Values are capped at 50 mₑ. A heavier mass is only rough, and the interpolation's noise can make it far too light.", "Coordinates of k are in the reciprocal axes of the conventional cell.", "The remaining notes are on the crystal's structure and ground state.", "In a crystal of molecules, the gap in r²SCAN+rVV10 was typically 35 to 45% narrower than by G₀W₀ in our tests."], "structure": {"cell": {"a": 5.083, "b": 11.006, "c": 11.958, "alpha": 77.78, "beta": 84.65, "gamma": 77.61}, "sites": [["C", "2i", 0.0225, 0.4435, 0.1761], ["C", "2i", 0.0565, 0.3958, 0.3017], ["C", "2i", 0.0766, 0.7299, 0.5217], ["C", "2i", 0.1028, 0.6873, 0.6385], ["C", "2i", 0.2, 0.1188, 0.0055], ["C", "2i", 0.2382, 0.4325, 0.362], ["C", "2i", 0.2391, 0.067, 0.1207], ["C", "2i", 0.2481, 0.386, 0.4791], ["C", "2i", 0.3526, 0.2039, 0.942], ["C", "2i", 0.4144, 0.8108, 0.8856], ["C", "2i", 0.4331, 0.1035, 0.1738], ["C", "2i", 0.4543, 0.7626, 1.0011], ["H", "2i", 0.0484, 0.0916, 0.9633], ["H", "2i", 0.089, 0.2754, 0.6795], ["H", "2i", 0.1219, -0.0006, 0.1681], ["H", "2i", 0.1973, 0.7949, 0.4721], ["H", "2i", 0.2454, 0.7183, 0.6823], ["H", "2i", 0.2162, 0.5071, 0.0265], ["H", "2i", 0.2639, 0.7823, 0.8441], ["H", "2i", 0.3063, 0.721, 0.2295], ["H", "2i", 0.3642, 0.4988, 0.3205], ["H", "2i", 0.3291, 0.6979, 0.0472], ["H", "2i", 0.3825, 0.4131, 0.5307], ["H", "2i", 0.4165, 0.4653, 0.1452], ["B", "2i", 0.3151, 0.255, 0.8106], ["O", "2i", 0.0758, 0.2581, 0.766], ["O", "2i", 0.1953, 0.5531, 0.8655], ["O", "2i", 0.4824, 0.7039, 0.2619], ["N", "2i", 0.0938, 0.3071, 0.5365], ["N", "2i", 0.2309, 0.4812, 0.1135], ["I", "2i", 0.4875, 0.9773, 0.6537]], "relaxed_in": "r²SCAN+rVV10", "starting_structure": "a measured one from the Crystallography Open Database"}, "values": {"electron_mass_mₑ": 3.6, "electron_masses_by_direction_mₑ": {"at 3° from a": 1.9, "at 9° from c": 3.7, "normal to the ac plane": "over 50"}, "electron_density_of_states_mass_mₑ": 3.6, "effective_density_of_conduction_states_at_300_K_per_cm3": 1.7e+20, "conduction_bottom_at": "zone-boundary point k = (0.5, 0.5, 0)", "distance_to_the_next_conduction_band_eV": 0.02, "hole_mass_mₑ": 12, "hole_masses_by_direction_mₑ": {"at 3° from c": 5.7, "at 9° from the normal to the bc plane": 17, "at 4° from the normal to the ac plane": "over 50"}, "hole_density_of_states_mass_mₑ": 7.6, "effective_density_of_valence_states_at_300_K_per_cm3": 5.3e+20, "valence_top_at": "Γ", "distance_to_the_next_valence_band_eV": 0.11}, "ground_state": {"method": "r²SCAN+rVV10", "program": "dft", "energy_above_hull_meV_per_atom": 232, "magnetic_order": "none"}, "notes_on_the_results": {"notes": ["Electrons, whose edge lies at the zone-boundary point k = (0.5, 0.5, 0): 1.85 mₑ at 3° from a, 3.67 at 9° from c and 65 normal to the ac plane, with a harmonic mean of 3.63. Their density-of-states mass, with all bands and valleys, is 3.64 mₑ. At the edge's own wavevector, the next band lies 0.16 eV higher. Among the states within 0.1 eV of the edge, that vertical distance falls to about 0.02 eV.", "Holes, whose edge lies at Γ: 5.74 mₑ at 3° from c, 17.2 at 9° from the normal to the bc plane and 77 at 4° from the normal to the ac plane, with a harmonic mean of 12.2. Their density-of-states mass, with all bands and valleys, is 7.65 mₑ. At the edge's own wavevector, the next band lies 0.31 eV lower. Among the states within 0.1 eV of the edge, that vertical distance falls to about 0.11 eV."], "on_the_method": {"known_error": "We have no test on crystals of molecules or on bands as narrow as its electrons' and holes', whose masses depend strongly on the functional, and whose real carriers often hop as small polarons."}}, "run_times": {"this_property": ["r²SCAN+rVV10 single point with band energies, 4 runs (62 atoms, 16 k-points): from 41 s (bands at 50 k-points) to 2.3 min (bands at 291 k-points) on 16 vCPUs (Intel Xeon), summing to 6.1 min.", "BoltzTraP2, band interpolation and Boltzmann transport (62 atoms, 6 bands, 301 irreducible k-points): 4 s on 4 vCPUs (AMD EPYC).", "Together these used 97 vCPU-minutes."]}}